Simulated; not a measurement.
{"formula": "SrCuScS3", "space_group": "Cmcm", "property": "point defect", "of": {"defect": "Fe on Sc's site"}, "method": {"name": "DD-RSH-CAM supercell at one k-point, with the atoms held where r²SCAN left them after a search in PBEsol, and corrected for its size", "program": "VASP 6.6.1, with our DFT code for the band gap and the permittivities, and pydefect 0.10.1 for the correction", "known_error": "Only four levels of V to Ni in semiconductors were checked, which were 0.5 eV from measured ones on average and up to 1.2."}, "notes": ["Charges from +1 to −3 were calculated, in a supercell of 60 atoms whose images lie 9.7 Å apart. There, at one mean-value k-point, away from Γ, VASP relaxed 26 defect structures with PBEsol, and then, with r²SCAN, the best at each charge that the defect held. A relaxation stops, often at its first step in the second functional, once it is predicted to gain under 4 meV more in the first or 8 meV in the second, and that gain is counted. One that runs out of steps may have up to 50 meV left. The size correction (after Kumagai and Oba) uses a static permittivity of 13 to 21 by axis.", "VASP then ran DD-RSH-CAM on five of the defect's structures and on the perfect cell, with the atoms held. Those are the states that were stable in r²SCAN or might become so, with any other spin that lay lowest in PBEsol but that neither of the two could hold, and the hybrid hasn't tested any other charge. The valence-band top is the perfect cell's highest level, moved by r²SCAN's step from its k-point to the true top, and the gap of 2.4 eV is DD-RSH-CAM's by our DFT code. DD-RSH-CAM's share of exact exchange falls from 100% at short range to 15% at long range, which is the inverse of the crystal's electronic permittivity, and is half way between at 0.4 Å. In our tests DD-RSH-CAM gives Cu₂O its measured gap, but makes those of CuCl, CuBr and CuI 0.5 to 0.8 eV too wide.", "Where Fe has a partly filled d or f shell, its levels are less sure, since its structures and spins come from semilocal functionals, and a hybrid too can misplace such a shell.", "Only the nearest neighbours are listed, so longer bonds may be left out.", "The remaining notes are on the crystal's structure and ground state.", "r²SCAN puts Cu's and Ag's filled d levels too high, so such a compound's gap is typically 0.6 to 1.1 eV too narrow, and can close."], "structure": {"cell": {"a": 3.827, "b": 12.906, "c": 9.744}, "sites": [["Sr", "4c", 0, 0.2522, 0.25], ["Cu", "4c", 0, 0.5292, 0.25], ["Sc", "4a", 0, 0, 0], ["S", "4c", 0, 0.9275, 0.25], ["S", "8f", 0, 0.3679, 0.5587]], "relaxed_in": "r²SCAN", "starting_structure": "a calculated one, made by putting other elements into a structure from the Materials Project or the Crystallography Open Database and relaxing it with the learned potential PET-OMat"}, "values": {"host_band_gap_eV": 2.39, "stable_charges": [0, -1], "transition_levels": [{"charges": "0/-1", "above_valence_band_eV": 0.79, "below_conduction_band_eV": 1.6}]}, "ground_state": {"method": "r²SCAN", "program": "our DFT code", "energy_above_hull_meV_per_atom": 0, "magnetic_order": "none"}, "notes_on_the_results": {"notes": ["As the Fermi level rises through the gap, the defect's charge goes from 0 to −1. (0/−1) lies 0.79 eV above the valence-band top and 1.60 eV below the conduction-band bottom. No positive state was found to be stable in the gap.", "Counting from the valence-band top, the study from r²SCAN's energies, in HSE06's gap of 1.9 eV, has (0/−1) at 0.87 eV. That puts (0/−1) 1.02 eV below HSE06's conduction-band bottom.", "At a charge of −1, with four unpaired electrons and 96% of the atoms' spin on one Fe, it has 6 S at 2.54 to 2.64 Å and 4 Cu at 3.13 Å, where Sc had 6 S at 2.62 Å and 4 Cu at 3.12 Å. At a charge of 0, with five unpaired electrons and 89% of the atoms' spin on one Fe, it has 6 S at 2.56 Å and 4 Cu at 3.12 Å, where Sc had 6 S at 2.62 Å and 4 Cu at 3.12 Å.", "In DD-RSH-CAM some of the charge is in a band at a charge of −2 and −3, so those are left out."]}, "run_times": {"this_property": ["Our DFT code, r²SCAN DFPT permittivity and Born charges with their ground state (12 atoms, 96 k-points, further k-points of its own for the field's response): 32 s on 16 vCPUs (AMD EPYC).", "Our DFT code, RPA@r²SCAN dielectric matrix at one q-point with its ground state (12 atoms, 3 k-points, 1,004 empty bands, 150 eV screening cutoff): 20 s on 16 vCPUs (Intel Xeon).", "Our DFT code, DD-RSH-CAM single point (12 atoms, 96 k-points): 67 s on 16 vCPUs (AMD EPYC 9R45).", "Our DFT code, DD-RSH-CAM's screened stand-in single point with band energies (12 atoms, 96 k-points, bands at 1 k-point): 2.3 min on 16 vCPUs (Intel Xeon 6975P-C).", "Our DFT code, r²SCAN single point (12 atoms, 48 k-points): 9 s on 4 vCPUs (Intel Xeon).", "Our DFT code, HSE06 single point with band energies (12 atoms, 96 k-points, bands at 1 k-point): 73 s on 16 vCPUs (AMD EPYC).", "Our DFT code, r²SCAN single point with band energies (12 atoms, 96 k-points, bands at 4 k-points): 16 s on 4 vCPUs (Intel Xeon).", "Our DFT code, r²SCAN DFPT Γ-point phonons, permittivity and Born charges with their ground state (12 atoms, 96 k-points, further k-points of its own for the field's response): 53 s on 16 vCPUs (AMD EPYC).", "pydefect, finite-size charge corrections, 31 runs: 1 to 3 s each on 4 vCPUs, summing to 73 s.", "Its runs, timed or not, include those on the perfect crystal, and the semilocal search for the defect's structures."]}}